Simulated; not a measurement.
{"formula": "LaIBrF", "space_group": "R3m", "property": "Bader charges", "method": {"name": "r²SCAN+rVV10, with Bader's analysis of the density", "program": "our DFT code", "known_error": "In our tests on over 100 crystals, our DFT code's and VASP's mean charges of an element differed by 0.01 e in the median, and by about 0.3 e at most, in perchlorates, where our DFT code's match a calculation with all the electrons."}, "notes": ["A Bader charge is not an oxidation state: in a salt it's usually smaller, and in an alloy it also counts how the atoms share the space.", "Our own script averages the atoms' charges, and gives any maximum of the density on a bond between two like atoms of a non-metal or metalloid to those atoms.", "The values leave out spin–orbit coupling.", "The remaining notes are on the crystal's structure and ground state.", "The gap of a halide in r²SCAN+rVV10 is typically 25 to 35% too narrow, by our tests.", "With spin–orbit coupling a gap in r²SCAN+rVV10 is usually too narrow, so it needn't be nearer the real one than the gap without."], "structure": {"cell": {"a": 4.243, "c": 22.305}, "sites": [["La", "3a", 0, 0, 0], ["I", "3a", 0, 0, 0.4342], ["Br", "3a", 0, 0, 0.2466], ["F", "3a", 0, 0, 0.6663]], "relaxed_in": "r²SCAN+rVV10", "starting_structure": "a calculated one from the Alexandria database"}, "values": {"mean_charges_e": {"La": 2.11, "I": -0.61, "Br": -0.68, "F": -0.82}, "mean_basin_volumes_Å3": {"La": 19.7, "I": 45.7, "Br": 37.7, "F": 12.3}}, "ground_state": {"method": "r²SCAN+rVV10", "program": "our DFT code", "energy_above_hull_meV_per_atom": 3, "magnetic_order": "none"}, "run_times": {"this_property": ["Our DFT code, r²SCAN+rVV10 single point with Bader charges (4 atoms, 392 k-points): 25 s on 4 vCPUs (Intel Xeon)."]}}